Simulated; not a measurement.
{"formula": "Cd2ZnTe2Se", "space_group": "Cmc2_1", "property": "point defect", "of": {"defect": "N on Se's site"}, "method": {"name": "HSE06 supercell at one k-point, with the atoms held where r²SCAN+rVV10 left them after a search in PBEsol, and corrected for its size", "program": "VASP 6.6.1, with our DFT code for the band gap and the permittivities, and pydefect 0.10.1 for the correction", "known_error": "Only two deep acceptors' levels were checked, which were 0.06 and 0.13 eV deeper than measured."}, "notes": ["Charges from +1 to −1 were calculated, in a supercell of 48 atoms whose images lie 10.4 Å apart. There, at one mean-value k-point, away from Γ, VASP relaxed nine defect structures with PBEsol, and then, with r²SCAN+rVV10, the best at each charge that the defect held. A relaxation stops, often at its first step in the second functional, once it is predicted to gain under 4 meV more in the first or 8 meV in the second, and that gain is counted. One that runs out of steps may have up to 50 meV left. The size correction (after Kumagai and Oba) uses a static permittivity of 10.0 to 10.5 by axis.", "Only the nearest neighbours are listed, so longer bonds may be left out.", "A shallow level's depth isn't the hybrid's own, since the model takes its mass and permittivity from the study in r²SCAN.", "The remaining notes are on the crystal's structure and ground state.", "The gap in r²SCAN+rVV10 is typically 20 to 30% too narrow, by our tests.", "With spin–orbit coupling a gap in r²SCAN+rVV10 is usually too narrow, so it needn't be nearer the real one than the gap without."], "caution": "Some of these results are doubtful; see the notes after them.", "structure": {"cell": {"a": 13.283, "b": 7.594, "c": 7.158}, "sites": [["Cd", "8b", 0.1564, 0.1779, 0], ["Zn", "4a", 0, 0.3558, 0.4768], ["Te", "8b", 0.1562, 0.1794, 0.6063], ["Se", "4a", 0, 0.3562, 0.1321]], "relaxed_in": "r²SCAN+rVV10", "starting_structure": "a calculated one from the Alexandria database"}, "values": {"host_band_gap_eV": 1.75, "stable_charges": [0, -1], "transition_levels": [{"charges": "0/-1", "above_valence_band_eV": 0.06, "below_conduction_band_eV": 1.69, "kind": "shallow acceptor"}]}, "ground_state": {"method": "r²SCAN+rVV10", "program": "our DFT code", "energy_above_hull_meV_per_atom": 30, "magnetic_order": "none"}, "notes_on_the_results": {"notes": ["VASP then ran HSE06 on two of the defect's structures and on the perfect cell, with the atoms held. Those are the states that were stable in r²SCAN or might become so, and the hybrid hasn't tested any other charge. The valence-band top is the perfect cell's highest level, moved by r²SCAN's step from its k-point to the true top, and the gap of 1.7 eV is HSE06's by our DFT code. These values leave out spin–orbit coupling, which narrows the ground state's gap by 0.20 eV.", "As the Fermi level rises through the gap, the defect's charge goes from 0 to −1. (0/−1) is shallow: no deeper state of its hole was found, and a hydrogen-like model with a calculated band mass of 0.47 free-electron masses binds it by roughly 0.061 eV. No positive state was found to be stable in the gap.", "Counting from the valence-band top, the study from r²SCAN+rVV10's energies, in the same gap, has (0/−1) shallow, about 0.061 eV from the valence-band top by a hydrogen-like model.", "At a charge of −1, it has 2 Zn at 1.94 Å and 2 Cd at 2.21 Å, where Se had 2 Zn at 2.46 Å and 2 Cd at 2.65 Å.", "In HSE06 some of the charge is in a band at a charge of 0, so that state is left out.", "These further numbers aren't settled. A state at a charge of 0 isn't counted, since some of the charge is in a band. If it is counted, then by HSE06's own states, at 0 and −1, (0/−1) lies 0.08 eV above the valence-band top. The energy of so spread a hole depends on the cell. At its one k-point, the perfect crystal's highest filled level lies 0.21 eV below the valence-band top, and the hole gains up to 0.09 eV by exchange with itself."]}, "run_times": {"this_property": ["Our DFT code, r²SCAN single point, 2 runs (12 atoms): 11 s (36 k-points) and 20 s (120 k-points) on 4 vCPUs (AMD EPYC 9R45).", "Our DFT code, r²SCAN single point with band energies, 3 runs (12 atoms): from 31 s (64 k-points, bands at 4 k-points) to 43 s (36 k-points, bands at 51 k-points) on 4 vCPUs (Intel Xeon), summing to 1.9 min.", "Our DFT code, HSE06 single point (12 atoms, 48 k-points): 3.2 min on 16 vCPUs (AMD EPYC).", "Our DFT code, r²SCAN DFPT Γ-point phonons, permittivity and Born charges with their ground state (12 atoms, 72 k-points, 6×6×6 k-mesh for the density and further k-points of its own for the field's response): 3.8 min on 16 vCPUs (Intel Xeon).", "pydefect, finite-size charge corrections, 9 runs: 2 to 3 s each on 4 vCPUs, summing to 20 s.", "Its runs, timed or not, include those on the perfect crystal, and the semilocal search for the defect's structures."]}}